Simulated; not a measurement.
{"formula": "RuIn3", "space_group": "P4_2/mnm", "property": "sound speeds, the Debye temperature, and rough estimates of the thermal conductivity", "method": {"name": "Christoffel's equation for sound, starting from the crystal as relaxed in vdW-DF2", "program": "VASP 6.6.1", "run_in": "vdW-DF2", "by_quantity": ["Debye temperature, longitudinal speed of sound, transverse speed of sound: vdW-DF2, from the elastic constants"], "in_general": "The elastic constants, from strained cells in the ground state's own method, give the speeds and the Debye temperature. Cahill's model gives the conductivity of a glass, and Slack's formula a rough one for the crystal, with no scattering calculated and the anharmonicity guessed from Poisson's ratio. In our test on 51 measured crystals, with r²SCAN's elastic constants, Slack's was typically off by a factor of 2.6, either way. The ground state's own program gives the stresses. Our own scripts fit the elastic constants to them, and apply the published formulas."}, "values": {"longitudinal_sound_speed_of_a_polycrystal_in_km/s": 3.78, "shear_sound_speed_of_a_polycrystal_in_km/s": 2.16, "Debye_mean_of_the_sound_speeds_in_km/s": 2.38, "highest_sound_speed_in_any_direction_in_km/s": 3.99, "lowest_sound_speed_in_any_direction_in_km/s": 1.8, "acoustic_impedance_of_a_polycrystal_in_MRayl": 27.3, "Debye_temperature_from_the_elastic_constants_in_K": 241, "least_lattice_thermal_conductivity_at_300_K_by_Cahill's_model_in_W/(m_K)": 0.5, "lattice_thermal_conductivity_at_300_K_by_Slack's_formula_in_W/(m_K)": 3.3}, "structure": {"cell": {"a": 7.313, "c": 7.654}, "sites": [["Ru", "4f", 0.1586, 0.1586, 0], ["In", "4c", 0, 0.5, 0], ["In", "8j", 0.3456, 0.3456, 0.2638]], "relaxed_in": "vdW-DF2", "starting_structure": "a calculated one from the Materials Project"}, "notes_on_the_results": {"notes": ["Sound, from the elastic constants by VASP's vdW-DF2: in a polycrystal 3.78 km/s lengthwise and 2.16 in shear, from a bulk modulus of 58.2 GPa, a shear modulus of 33.7 GPa and a density of 7.23 g/cm³. Its acoustic impedance is 27.3 MRayl.", "The three waves' speeds in km/s are 3.70, 2.40 and 2.39 along a; 3.29, 2.39 and 2.39 along c. Over all directions they range from 1.80 to 3.99.", "Debye temperature: 241 K, from a mean speed of 2.38 km/s, which is over the single crystal's directions and weights the slowest waves most.", "Cahill's model gives 0.50 W/(m K) at 300 K for the conductivity that its lattice would have as a glass, which is roughly the least that it could have.", "Slack's formula gives 3.3 W/(m K) at 300 K, for 16 atoms in the primitive cell and a Grüneisen parameter of 1.54, which is only guessed from Poisson's ratio, 0.26. No scattering of phonons was calculated."]}, "run_times": {"this_calculation": ["The learned potential PET-OMat, finite-difference Hessian to precondition DFT's relaxation, 4 runs (16 atoms): 10 to 11 s each on 4 vCPUs (AMD EPYC), summing to 42 s.", "VASP, vdW-DF2 relaxation in a fixed cell for the elastic constants, 4 runs (16 atoms, 8×8×8 k-mesh): from 27 min (3 steps) to 84 min (6 steps) on 32 vCPUs, summing to 3.5 h.", "Together these used 113 vCPU-hours."]}}